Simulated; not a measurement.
{"formula": "HfNiGa", "space_group": "P-62c", "property": "relaxed structure and formation energy", "method": {"name": "r²SCAN", "program": "dft", "known_error": "On alloys and other crystals with few anions or none in our tests, it missed measured formation enthalpies by 0.05 eV per atom and volumes by 1.5% on average. Its competing phases and elements may have used any of our builds. Put on one zero, their energies agreed within 0.13 meV per atom in nine of ten, but about one magnetic run in fifty ended in another state."}, "notes": ["A learned potential took the relaxation's first steps, and DFT finished it. No distortion of lower symmetry was looked for, except any that an order of spins or orbitals brings, so the crystal may be unstable against one.", "The values with spin–orbit coupling rest on a further run, with no atom moved. All the others leave it out.", "The hull is built from a list of measured and predicted phases of these elements, in the same method. Most of those were relaxed by a learned potential and then loosely by DFT, which in a few left the potential's cell as it was.", "In our tests the cohesive energies of 22 transition metals missed by 0.4 eV per atom on average, and a compound carries its elements' errors in proportion.", "The states at the Fermi level are averaged over about 0.1 eV.", "A label such as Ni1 counts that element's sites, in the structure's order.", "The formation energy is relative to hcp Hf, ferromagnetic fcc Ni and α-Ga."], "values": {"formation_energy_eV_per_atom": -0.673, "energy_above_hull_meV_per_atom": 0, "cohesive_energy_eV_per_atom": 5.29, "band_gap_eV": 0.0, "states_at_fermi_level_per_eV_per_atom": 0.34, "unenhanced_sommerfeld_coefficient_mJ_per_K2_per_mol_of_atoms": 0.8, "density_g_per_cm3": 11.21, "volume_Å3_per_atom": 15.16, "magnetic_order": "none", "formation_energy_with_spin_orbit_eV_per_atom": -0.674, "band_gap_with_spin_orbit_eV": 0.0, "states_at_fermi_level_with_spin_orbit_per_eV_per_atom": 0.35, "dimensions_of_bonding": 3, "is_polar": false, "nearest_neighbours_Å": {"Ni–Ga": 2.45, "Hf–Ni": 2.64}, "neighbours": {"Hf": "5 Ni (2 at 2.64, 2 at 2.73 and 1 at 2.75 Å), 6 Ga (2 at 2.85, 2 at 2.92 and 2 at 2.98 Å) and 4 Hf (2 at 3.38 and 2 at 3.51 Å)", "Ni1": "6 Ga at 2.45 Å and 3 Hf at 2.75 Å", "Ni2": "3 Ga at 2.56 Å, 6 Hf (3 at 2.64 and 3 at 2.73 Å) and 1 Ni at 3.11 Å", "Ga": "4 Ni (2 at 2.45 and 2 at 2.56 Å) and 6 Hf (2 at 2.85, 2 at 2.92 and 2 at 2.98 Å)"}, "shortest_distances_of_other_pairs_Å": {"Ga–Ga": 3.08}, "lowest_mixture_of_other_formulas": [{"formula": "Ni2HfGa", "space_group": "P6_3/mmc", "share_of_atoms": 0.667, "formation_energy_eV_per_atom": -0.61, "structure_is_from": "Alexandria"}, {"formula": "HfGa", "space_group": "I4_1/amd", "share_of_atoms": 0.333, "formation_energy_eV_per_atom": -0.604, "structure_is_by_analogy": true}], "energy_above_that_mixture_meV_per_atom": -65}, "structure": {"cell": {"a": 6.826, "c": 6.762}, "sites": [["Hf", "6h", 0.0099, 0.4073, 0.25], ["Ni", "2b", 0, 0, 0.25], ["Ni", "4f", "1/3", "2/3", 0.5201], ["Ga", "6g", 0.7392, 0, 0]], "relaxed_in": "r²SCAN", "before_relaxation": {"source": "a guess, made by putting other elements into another crystal's structure, and relaxing or resizing it with learned potentials", "space_group": "P-62c", "cell": {"a": 6.773, "c": 6.83}, "sites": [["Hf", "6h", 0.0122, 0.4125, 0.25], ["Ni", "2b", 0, 0, 0.25], ["Ni", "4f", "1/3", "2/3", 0.5235], ["Ga", "6g", 0.741, 0, 0]]}}, "notes_on_the_results": {"notes": ["The Ni₂HfGa in the mixture lies 56 meV per atom below a measured form, which is in space group Fm-3m (COD 1523077).", "The HfGa in the mixture lies 29 meV per atom below a measured form, which is in space group Pbcm (COD 1522450).", "Another structure of this formula, one from the Materials Project in space group P-62m, lies 1 meV per atom above the crystal, which counts as a tie, and has nearly the same volume.", "The relaxed crystal is itself among the listed phases, one built by analogy with a form of HfPdGa.", "No lower state came from starting with parallel spins."]}, "run_times": {"relaxation_and_ground_state": ["The learned potential PET-OMat, first guess at the structure, which DFT may not use (18 atoms): 7 s on 4 vCPUs (AMD EPYC).", "r²SCAN single point, 4 runs (18 atoms): from 70 s (4×4×4 k-mesh, spin-polarised) to 78 s (150 k-points, spin-polarised, light settings) on 4 vCPUs (Intel Xeon), summing to 4.9 min.", "r²SCAN relaxation, 3 runs (18 atoms): from 30 s (6×6×6 k-mesh, 3 steps) to 55 s (8×8×8 k-mesh, 5 steps) on 16 vCPUs (Intel Xeon), summing to 2.2 min.", "r²SCAN single point with band energies (18 atoms, 6×6×6 k-mesh, bands at 92 k-points): 41 s on 16 vCPUs (Intel Xeon).", "r²SCAN single point with density of states (18 atoms, 5×5×5 k-mesh, 10×10×10 k-mesh for the density of states): 45 s on 16 vCPUs (Intel Xeon).", "r²SCAN+SOC single point with density of states (18 atoms, 5×5×5 k-mesh, 10×10×10 k-mesh for the density of states): 2.7 min on 16 vCPUs (Intel Xeon).", "Together these used 2.0 vCPU-hours."]}}